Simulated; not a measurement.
{"formula": "RbGa3S5", "space_group": "P2_1/c", "property": "band gap", "method": {"name": "HSE06, without phonons or spin–orbit coupling, but for the values that name the coupling", "program": "dft", "known_error": "In our tests on 150 semiconductors to which it gave 1 to 4 eV, HSE06 missed the measured gap by 0.3 eV on average, and was up to about 1 eV too narrow in ionic ones."}, "structure": {"cell": {"a": 7.129, "b": 12.661, "c": 10.056, "beta": 101.97}, "sites": [["Rb", "4e", 0.1598, 0.1093, 0.4071], ["Ga", "4e", 0.2043, 0.0833, 0.8994], ["Ga", "4e", 0.2854, 0.666, 0.6243], ["Ga", "4e", 0.442, 0.6011, 0.2994], ["S", "4e", 0.057, 0.6405, 0.7461], ["S", "4e", 0.1868, 0.5999, 0.4079], ["S", "4e", 0.2814, 0.17, 0.0949], ["S", "4e", 0.3461, 0.6624, 0.0876], ["S", "4e", 0.4372, 0.0821, 0.7636]], "relaxed_in": "r²SCAN+rVV10", "starting_structure": "a calculated one from the Materials Project"}, "values": {"band_gap_eV": 3.78, "gap_type": "direct", "valence_top_at": "Γ", "conduction_bottom_at": "Γ", "least_direct_gap_eV": 3.78, "band_gap_with_spin_orbit_eV": 3.78}, "ground_state": {"method": "r²SCAN+rVV10", "program": "dft", "energy_above_hull_meV_per_atom": 0, "band_gap_eV": 3.13, "magnetic_order": "none"}, "notes_on_the_results": {"notes": ["Spin–orbit coupling doesn't change the gap in r²SCAN on this structure, and so is taken not to change HSE06's."]}, "run_times": {"this_property": ["HSE06 single point with band energies (36 atoms, 6 k-points, bands at 6 k-points): 46 s on 32 vCPUs (AMD EPYC).", "r²SCAN single point (36 atoms, 12 k-points): 26 s on 4 vCPUs (AMD EPYC).", "r²SCAN single point (36 atoms, 48 k-points): 18 s on 16 vCPUs (AMD EPYC).", "r²SCAN single point with band energies, 2 runs (36 atoms, 12 k-points): 11 s (bands at 5 k-points) and 28 s (bands at 48 k-points) on 16 vCPUs (AMD EPYC).", "r²SCAN+SOC single point with band energies (36 atoms, 12 k-points, with a search for the band edges over many further k-points): 42 s on 16 vCPUs (AMD EPYC).", "Together these used 53 vCPU-minutes.", "Of these, the runs added for a study of the band edges with spin–orbit coupling (methods run: r²SCAN, r²SCAN+SOC) used 28 vCPU-minutes.", "A calculation may also rest on runs that weren't added for it."]}}